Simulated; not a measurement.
{"formula": "Eu2O2(SO4)", "space_group": "C2/c", "property": "sound speeds, the Debye temperature, and rough estimates of the thermal conductivity", "method": {"name": "Christoffel's equation for sound, starting from the crystal as relaxed in revPBE+D3", "program": "dft", "run_in": "revPBE+D3", "by_quantity": ["Debye temperature, longitudinal speed of sound, transverse speed of sound: revPBE+D3, from the elastic constants"], "in_general": "The elastic constants, from strained cells in the ground state's own method, give the speeds and the Debye temperature. Cahill's model gives the conductivity of a glass, and Slack's formula a rough one for the crystal, with no scattering calculated and the anharmonicity guessed from Poisson's ratio. In our test on 51 measured crystals, with r²SCAN's elastic constants, Slack's was typically off by a factor of 2.6, either way. The ground state's own program gives the stresses. Our own scripts fit the elastic constants to them, and apply the published formulas.", "caveats": ["The ground state's runs didn't search the filling of the open d or f shell, so a state of lower energy, perhaps with a gap, may have been missed."]}, "caution": "Some of these results are doubtful; see the notes after them.", "structure": {"cell": {"a": 13.705, "b": 4.233, "c": 8.221, "beta": 107.88}, "sites": [["Eu", "8f", 0.1699, 0.0095, 0.0843], ["S", "4e", 0, 0.444, 0.25], ["O", "8f", 0.0009, 0.2355, 0.3982], ["O", "8f", 0.0942, 0.3587, 0.7967], ["O", "8f", 0.2451, 0.4805, 0.6226]], "relaxed_in": "revPBE+D3", "starting_structure": "a measured one from the Crystallography Open Database"}, "values": {"longitudinal_sound_speed_of_a_polycrystal_in_km/s": 4.99, "shear_sound_speed_of_a_polycrystal_in_km/s": 2.54, "Debye_mean_of_the_sound_speeds_in_km/s": 2.83, "highest_sound_speed_in_any_direction_in_km/s": 5.3, "lowest_sound_speed_in_any_direction_in_km/s": 2.09, "acoustic_impedance_of_a_polycrystal_in_MRayl": 31.5, "Debye_temperature_from_the_elastic_constants_in_K": 363, "least_lattice_thermal_conductivity_at_300_K_by_Cahill's_model_in_W/(m_K)": 0.93, "lattice_thermal_conductivity_at_300_K_by_Slack's_formula_in_W/(m_K)": null}, "notes_on_the_results": {"notes": ["Sound, from the elastic constants by the DFT code's revPBE+D3: in a polycrystal 4.99 km/s lengthwise and 2.54 in shear, from a bulk modulus of 103 GPa, a shear modulus of 40.8 GPa and a density of 6.32 g/cm³. Its acoustic impedance is 31.5 MRayl.", "The three waves' speeds in km/s are 4.76, 2.46 and 2.36 along a; 5.16, 3.11 and 2.35 along b; 4.95, 3.08 and 2.77 along c. Over all directions they range from 2.09 to 5.30.", "Debye temperature: 363 K, from a mean speed of 2.83 km/s, which is over the single crystal's directions and weights the slowest waves most.", "Cahill's model gives 0.93 W/(m K) at 300 K for the conductivity that its lattice would have as a glass, which is roughly the least that it could have.", "In revPBE+D3 it is a metal, whose electrons carry and scatter heat, so Slack's estimate is left out.", "A strain moves atoms by up to 0.07 Å, so a constant may depend on the strain's size."]}, "run_times": {"this_calculation": ["revPBE+D3 relaxation in a fixed cell for the elastic constants, 9 runs (18 atoms, 1,183 k-points, spin-polarised): from 3.9 min (3 steps) to 25 min (6 steps) on 16 vCPUs, summing to 2.1 h.", "revPBE+D3 single point for the elastic constants (18 atoms, 1,183 k-points, spin-polarised): 2.5 min on 16 vCPUs (Intel Xeon).", "Together these used 34 vCPU-hours."]}}